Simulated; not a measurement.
{"formula": "CuIn3P2Te2", "space_group": "P-4m2", "property": "phonon spectrum", "method": {"name": "harmonic phonons by finite displacements in r²SCAN+rVV10", "program": "The DFT code for the forces and phonopy 4.13 for the dynamical matrices, with our own scripts for the force constants, their interpolation and the sums", "known_error": "In our tests of r²SCAN on insulators without moments, the highest optical frequency at Γ, without any longitudinal shift, was typically 1.3% from the measured one (91 crystals) and the entropy at 298 K 1.2% (62), with nine in ten within about 6 and 4%, but one soft polar mode was 30% too low. Those tests had phonopy's usual interpolation, and not this one, which hasn't been tested against measurement. It's least sure for the softest sound waves, which it can make too stiff or too soft, and so for the displacements, above all in layers, chains or molecules."}, "notes": ["The force constants are from frozen waves at 6 distinct wavevectors, on a superlattice that is at least 8 Å across. One further wave was calculated apart, and the interpolation doesn't use it.", "The LO–TO splitting is from Born charges and ε∞ found by perturbation theory with r²SCAN.", "The optical frequencies at Γ are without the shift of the longitudinal modes.", "On a superlattice under 10 Å across the displacements may be off by 5% or more, since it has few of the long waves on which they rest.", "The sums over the modes are given whether or not the crystal survives to each temperature, and leave out anharmonicity and thermal expansion.", "An instability between the calculated wavevectors could be missed, as could a weak one to a uniform strain.", "The Debye temperature is that of a Debye spectrum with the same mean frequency, and can lie far from the usual one, which rests on the sound waves.", "The values leave out spin–orbit coupling.", "The remaining notes are on the crystal's structure and ground state.", "The ground state's two gaps alone don't show whether spin–orbit coupling has inverted the bands.", "r²SCAN+rVV10 puts Cu's and Ag's filled d levels too high, so such a compound's gap is typically 0.6 to 1.1 eV too narrow, and can close.", "With spin–orbit coupling a gap in r²SCAN+rVV10 is usually too narrow, unless the bands are inverted, so it needn't be nearer the real one than the gap without."], "values": {"has_imaginary_modes": false, "highest_frequency_cm-1": 328, "optical_frequencies_at_gamma_cm-1": [43, 43, 50, 50, 63, 63, 95, 107, 152, 166, 166, 178, 178, 181, 185, 296, 296, 302, 307, 307, 314], "highest_longitudinal_frequency_at_gamma_cm-1": 320, "frequencies_at_zone_boundary_cm-1": {"Z": [29, 29, 33, 33, 50, 50, 51, 55, 64, 64, 132, 144, 166, 166, 178, 178, 180, 190, 296, 296, 307, 307, 314, 321], "X": [35, 42, 43, 45, 52, 60, 74, 76, 113, 127, 148, 150, 166, 167, 176, 177, 178, 182, 294, 299, 302, 303, 316, 326], "R": [36, 45, 50, 55, 58, 60, 61, 68, 116, 133, 144, 146, 166, 168, 174, 176, 178, 184, 295, 299, 302, 303, 317, 326], "M": [53, 53, 59, 59, 68, 75, 83, 83, 144, 148, 148, 161, 165, 165, 171, 177, 180, 180, 300, 304, 304, 304, 317, 328], "A": [55, 59, 63, 64, 64, 74, 78, 78, 144, 152, 152, 162, 163, 163, 170, 177, 179, 179, 300, 304, 304, 304, 318, 328]}, "dispersion_cm-1": {"(ζ, 0, 0)": {"ζ = 0": [0, 0, 0, 43, 43, 50, 50, 63, 63, 95, 107, 152, 166, 170, 178, 179, 181, 185, 296, 302, 307, 307, 314, 318], "ζ = 1/8*": [18, 25, 39, 43, 50, 50, 55, 63, 69, 100, 113, 151, 166, 171, 177, 178, 181, 184, 296, 299, 307, 309, 311, 322], "ζ = 1/4*": [31, 43, 45, 48, 51, 54, 63, 74, 80, 116, 128, 149, 166, 171, 175, 178, 179, 183, 296, 297, 305, 305, 314, 325], "ζ = 3/8*": [35, 44, 46, 48, 48, 62, 63, 83, 100, 128, 142, 147, 166, 169, 174, 178, 179, 182, 294, 298, 303, 303, 316, 326], "ζ = 1/2": [35, 42, 43, 45, 52, 60, 74, 76, 113, 127, 148, 150, 166, 167, 176, 177, 178, 182, 294, 299, 302, 303, 316, 326]}, "(ζ, ζ, 0)": {"ζ = 0": [0, 0, 0, 43, 43, 50, 50, 63, 63, 95, 107, 152, 166, 170, 178, 179, 181, 185, 296, 302, 307, 307, 314, 318], "ζ = 1/8": [31, 33, 46, 51, 55, 56, 61, 68, 75, 100, 113, 149, 168, 169, 177, 178, 181, 182, 292, 297, 303, 312, 315, 327], "ζ = 1/4*": [44, 46, 47, 48, 68, 71, 85, 89, 99, 120, 130, 148, 167, 171, 175, 176, 179, 180, 294, 300, 305, 309, 312, 324], "ζ = 3/8*": [50, 56, 57, 59, 66, 67, 88, 91, 127, 142, 148, 157, 159, 167, 174, 176, 179, 180, 298, 301, 305, 307, 315, 326], "ζ = 1/2": [53, 53, 59, 59, 68, 75, 83, 83, 144, 148, 148, 161, 165, 165, 171, 177, 180, 180, 300, 304, 304, 304, 317, 328]}, "(0, 0, ζ)": {"ζ = 0": [0, 0, 0, 43, 43, 50, 50, 63, 63, 95, 107, 153, 166, 166, 178, 178, 181, 188, 296, 296, 307, 307, 314, 320], "ζ = 1/8*": [9, 9, 13, 43, 43, 50, 50, 63, 63, 88, 113, 152, 166, 166, 178, 178, 181, 189, 296, 296, 307, 307, 314, 320], "ζ = 1/4*": [17, 17, 27, 40, 40, 50, 50, 63, 63, 77, 121, 150, 166, 166, 178, 178, 180, 189, 296, 296, 307, 307, 314, 320], "ζ = 3/8*": [24, 24, 37, 37, 40, 50, 50, 63, 63, 66, 128, 146, 166, 166, 178, 178, 180, 190, 296, 296, 307, 307, 314, 321], "ζ = 1/2": [29, 29, 33, 33, 50, 50, 51, 55, 64, 64, 132, 144, 166, 166, 178, 178, 180, 190, 296, 296, 307, 307, 314, 321]}}, "density_of_states": {"bin_width_cm-1": 20, "percent_of_modes": [0, 3, 16, 11, 6, 3, 5, 7, 22, 3, 0, 0, 0, 0, 5, 16, 4]}, "mean_frequency_cm-1": 161, "mean_frequency_by_element_cm-1": {"Cu": 130, "In": 119, "P": 281, "Te": 119}, "debye_temperature_of_the_mean_frequency_K": 309, "widest_gap_cm-1": 103, "branch_groups": [{"branches": 18, "range_cm-1": [0, 190], "kinetic_energy_percent": {"In": 46, "Te": 33, "Cu": 17}}, {"branches": 6, "range_cm-1": [293, 328], "kinetic_energy_percent": {"P": 88, "In": 11}}], "zero_point_energy_meV_per_atom": 30.0, "vibrational_free_energy_meV_per_atom": {"50 K": 29, "100 K": 23, "200 K": 0, "298 K": -33, "600 K": -180, "1000 K": -433}, "vibrational_entropy_J_per_K_mol_atoms": {"50 K": 6.2, "100 K": 15.0, "200 K": 28.4, "298 K": 37.4, "600 K": 54.2, "1000 K": 66.8}, "isochoric_heat_capacity_J_per_K_mol_atoms": {"50 K": 9.2, "100 K": 16.3, "200 K": 21.7, "298 K": 23.4, "600 K": 24.5, "1000 K": 24.8}, "isochoric_specific_heat_at_298_K_J_per_g_K": 0.258, "mean_on_site_force_constant_N_per_m": {"Cu": 74, "In": 131, "P": 155, "Te": 132}, "rms_displacement_along_one_axis_at_298_K_Å": {"Cu": 0.135, "In": 0.111, "P": 0.104, "Te": 0.109}, "rms_displacement_along_one_axis_at_0_K_Å": {"Cu": 0.052, "In": 0.042, "P": 0.051, "Te": 0.04}, "rms_displacement_by_axis_at_298_K_Å": {"Cu": {"c": 0.141, "perpendicular to c": 0.132}, "In": {"c": 0.112, "perpendicular to c": 0.11}, "P": {"c": 0.109, "perpendicular to c": 0.102}, "Te": {"c": 0.106, "perpendicular to c": 0.11}}}, "structure": {"cell": {"a": 4.262, "c": 12.137}, "sites": [["Cu", "1a", 0, 0, 0], ["In", "1d", 0, 0, 0.5], ["In", "2f", 0.5, 0.5, 0.2639], ["P", "2g", 0, 0.5, 0.3817], ["Te", "2g", 0, 0.5, 0.8845]], "relaxed_in": "r²SCAN+rVV10", "starting_structure": "a calculated one, made by putting other elements into a structure from the Materials Project or the Crystallography Open Database and relaxing it with the learned potential PET-OMat"}, "ground_state": {"method": "r²SCAN+rVV10", "program": "dft", "energy_above_hull_meV_per_atom": 12, "magnetic_order": "none"}, "notes_on_the_results": {"notes": ["For the interpolation, each force constant, apart from the dipoles' part, which is summed by Ewald's method, is shared among its pair's periodic images, with weights that fall as the seventh power of their distance, and the shares are then adjusted to meet Born and Huang's conditions of rotational invariance and zero stress. That leaves the modes at the superlattice's own wavevectors as they were calculated.", "Calculated apart, the lowest mode is 31 cm⁻¹ at q = (1/8, 1/8, 0), where the interpolation gives 28. Wavevectors q are in the reciprocal axes of the conventional cell.", "The zone's boundary is listed only where a wave doubles the cell. The softest mode there has 44% of its kinetic energy on Te, 40% on In and 12% on Cu, and moves the atoms mostly perpendicular to c.", "The dispersion's lines are in the reciprocal axes of the conventional cell, and run from Γ up to the wave that doubles the primitive cell. A point with * is interpolated, which is least sure for the lowest branches, and can make a real mode imaginary, or an imaginary one real. At ζ = 0 the longitudinal modes have their shift for that direction. On a superlattice under 10 Å across, a low mode with * can be off by half or more, as one was in our test of HfVGe."]}, "run_times": {"this_property": ["r²SCAN+rVV10 single point, 2 runs (8 atoms): 21 s (256 k-points) and 31 s (288 k-points) on 4 vCPUs (AMD EPYC).", "r²SCAN+rVV10 single point, 44 runs: from 14 s (8 atoms, 256 k-points) to 3.2 min (64 atoms, 36 k-points) on 16 vCPUs (AMD EPYC), summing to 36 min.", "r²SCAN DFPT permittivity and Born charges with their ground state (8 atoms, 243 k-points, 1,944-point k-mesh for the density and further k-points of its own for the field's response): 49 s on 16 vCPUs (AMD EPYC).", "phonopy, phonon spectrum and thermal properties from given force constants (8 atoms): 2 s on 4 vCPUs (AMD EPYC).", "phonopy, phonon spectrum and thermal properties from given force constants (8 atoms): 4 s on 1 vCPU (Intel Xeon).", "phonopy, phonon density of states from given force constants (8 atoms): 1 s on 1 vCPU (Intel Xeon).", "phonopy, phonon dispersion from given force constants (8 atoms): 1 s on 1 vCPU (Intel Xeon).", "Together these used 9.9 vCPU-hours."]}}